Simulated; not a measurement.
{"formula": "C15H18O5S2", "space_group": "Cc", "property": "spin–orbit splittings at the band edges", "method": {"name": "r²SCAN with spin–orbit coupling", "program": "dft", "known_error": "In our tests on 11 semiconductors with no atom heavier than tellurium, r²SCAN's split-off energies were typically 5% under the measured ones (in Carrier and Wei, arXiv:cond-mat/0403409), while its gaps are usually too narrow, and its spin splittings have had only one test against measurement (Sakano et al., arXiv:1205.3005)."}, "notes": ["The bands, and so the gap, were made self-consistent with spin–orbit coupling, with no atom moved.", "Coordinates of k are in the reciprocal axes of the conventional cell.", "The remaining notes are on the crystal's structure and ground state.", "In a crystal of molecules, the gap in r²SCAN+rVV10 was typically 35 to 45% narrower than by G₀W₀ in our tests."], "structure": {"cell": {"a": 8.555, "b": 26.964, "c": 7.026, "beta": 115.83}, "sites": [["C", "4a", 0, 0.0437, 0], ["C", "4a", 0.0043, 0.3712, 0.1304], ["C", "4a", 0.0797, 0.2996, 0.3622], ["C", "4a", 0.1027, 0.4217, 0.1837], ["C", "4a", 0.1158, 0.4172, 0.5222], ["C", "4a", 0.1318, 0.3299, 0.2509], ["C", "4a", 0.2144, 0.4179, 0.417], ["C", "4a", 0.2717, 0.3189, 1.0098], ["C", "4a", 0.3038, 0.3261, 0.241], ["C", "4a", 0.3708, 0.1247, 0.7238], ["C", "4a", 0.4038, 0.4079, 0.4914], ["C", "4a", 0.4117, 0.2819, 0.3708], ["C", "4a", 0.4224, 0.3727, 0.3284], ["C", "4a", 0.427, 0.0794, 0.875], ["C", "4a", 0.4828, 0.3821, 0.7075], ["H", "4a", 0.0362, 0.2182, 0.8634], ["H", "4a", 0.1166, 0.1286, 0.2474], ["H", "4a", 0.1377, 0.0505, 0.0508], ["H", "4a", 0.1469, 0.2682, 0.4595], ["H", "4a", 0.1616, 0.4127, 0.6906], ["H", "4a", 0.1627, 0.4332, 0.0824], ["H", "4a", 0.1926, 0.2861, 0.9438], ["H", "4a", 0.2045, 0.3505, 0.911], ["H", "4a", 0.2371, 0.1206, 0.6063], ["H", "4a", 0.3446, 0.2473, 0.3015], ["H", "4a", 0.3362, 0.0692, 0.9382], ["H", "4a", 0.3964, 0.3142, 1.005], ["H", "4a", 0.4089, 0.3493, 0.7087], ["H", "4a", 0.4343, 0.2833, 0.5359], ["H", "4a", 0.442, 0.1362, 0.4603], ["H", "4a", 0.4482, 0.4744, 0.3457], ["H", "4a", 0.4847, 0.4078, 0.8288], ["H", "4a", 0.487, 0.4815, 0.6136], ["O", "4a", 0.0112, 0.4877, 0.7711], ["O", "4a", 0.0352, 0.1201, 0.7718], ["O", "4a", 0.2432, 0.2149, 0.711], ["O", "4a", 0.2803, 0.0356, 0.4864], ["O", "4a", 0.3934, 0.176, 0.0641], ["S", "4a", 0.3808, 0.183, 0.8538], ["S", "4a", 0.4373, 0.0351, 0.6815]], "relaxed_in": "r²SCAN+rVV10", "starting_structure": "a measured one from the Crystallography Open Database"}, "values": {"r²SCAN_gap_without_the_coupling_eV": 3.79, "r²SCAN_gap_with_the_coupling_eV": 3.79, "valence_top_at": "zone-boundary point k = (0, 1, 0)", "conduction_bottom_at": "zone-boundary point k = (0, 1, 0)", "valence_spin_splitting_meV": 0, "valence_spin_splitting_coefficient_α_eV_Å": "under 0.05", "conduction_spin_splitting_meV": 0, "conduction_spin_splitting_coefficient_α_eV_Å": "under 0.05"}, "ground_state": {"method": "r²SCAN+rVV10", "program": "dft", "energy_above_hull_meV_per_atom": 232, "magnetic_order": "none"}, "notes_on_the_results": {"notes": ["Without the coupling, neither edge is a threefold level that lies clear of the other bands, so no split-off energy is given.", "Spins at the valence edge: the band's two branches lie within 1 meV of each other. Near the zone-boundary point k = (0, 1, 0) they have no splitting that is linear in k, or one with a coefficient under 0.05 eV Å.", "Spins at the conduction edge: the band's two branches lie within 1 meV of each other. Near the zone-boundary point k = (0, 1, 0) they have no splitting that is linear in k, or one with a coefficient under 0.05 eV Å.", "The remaining notes are on the crystal's structure and ground state.", "Its volume ends 5% smaller than in the measured structure from which it began. The calculation leaves out thermal and zero-point expansion."]}, "run_times": {"this_property": ["r²SCAN single point, 2 runs (80 atoms): 24 s (15 k-points) and 57 s (60 k-points) on 16 vCPUs (Intel Xeon).", "r²SCAN single point with band energies, 3 runs (80 atoms, 15 k-points): from 26 s (bands at 10 k-points) to 55 s (bands at 62 k-points) on 16 vCPUs (Intel Xeon), summing to 2.0 min.", "r²SCAN+SOC single point with band energies (80 atoms, 15 k-points, with a search for the band edges over many further k-points): 4.6 min on 16 vCPUs (Intel Xeon).", "Together these used 2.1 vCPU-hours."]}}